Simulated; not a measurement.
{"fragment": "CCHCHCHCHC", "formula": "C6H4", "face": "Ru(10-15)", "about": "Part of a network of reactions for the thermal atomic layer deposition of Ru on itself. The slab was cut from the crystal at rev-vdW-DF2's lattice (a = 2.711, c = 4.276 Å), and is 7.2 Å thick, with its lowest 50% of atoms held. It has narrow (0001) terraces, between steps of both close-packed sorts. In rev-vdW-DF2's tests of this slab with Cl, CO and an adatom, a finer k-mesh than the energies' moved an energy of adsorption by up to 0.01 eV (0.6%), a wider cell (where the site was the same) by 0.01 eV (0.6%), and more held layers by 0.13 eV (7.0%), where the percentages are of those energies' mean size.", "method": "Plane-wave PAW DFT. rev-vdW-DF2 made the structures and vibrations, from starts that learned potentials proposed, and r²SCAN+rVV10, optB88-vdW and RPBE are single points on those structures. optB88-vdW is close kin to rev-vdW-DF2, so their agreement shows little, and RPBE has no dispersion, so it binds large fragments too weakly. A star marks what is adsorbed. Each fragment is alone in its cell on a clean face, where a film that grows is crowded and rough. Energies are electronic, with no zero-point energy unless they say so. The slab is Ru80, with its lowest 40 atoms held, in a cell of 1.35 nm² by 22.5 Å, with a dipole correction. Its k-mesh is 2×2 shifted for structures and 3×3 for energies, which are extrapolated from a Gaussian smearing of 0.2 eV. Each energy had a search for lower electronic states. rev-vdW-DF2's also tested for a magnet, and the other methods have spin only where it found one. Free molecules and solids were relaxed in rev-vdW-DF2 too, in cells and meshes of their own, and each method has one cutoff for them and the slab. Atoms count as bonded within 1.22 times the sum of their covalent radii plus 0.1 Å, and hollows of different stacking aren't told apart. Wavenumbers are with the slab held still, so by the reduced mass the stretch of a bond to one of its atoms is too low, by up to about half where that atom is much the lighter.", "search": "The learned potential PET-MAD relaxed 112 starts, which were made by docking it at random sites. It then tried 96 changes to the lowest. Another learned potential relaxed 144 more starts. DFT relaxed 2 of the proposed structures.", "known_errors": ["Against 9 binding energies of H, O and small molecules on Ru, Rh and Ir, derived from measurements, the mean absolute error was 0.33 eV (29% of the mean size) in rev-vdW-DF2, 0.49 (43%) in r²SCAN+rVV10, 0.33 (29%) in optB88-vdW and 0.29 (25%) in RPBE. In rev-vdW-DF2, all of them were too strong. RPBE's error is mostly that of NH₃ and two alkanes, which it binds too weakly or not at all. In rev-vdW-DF2, 7 differences between them of over 0.2 eV (0.61 on average) were 25% off, and 100% had the right sign. So rev-vdW-DF2 missed our pass mark (0.2 eV and 25%, with differences under 50% off and 85% right in sign). Trends between faces are barely tested. No measured case had a halogen, a precursor or a large ligand, or was on Mo or a compound.", "A random 75 early fragments were searched again, about three times as hard and from another seed. In rev-vdW-DF2 that found a state over 0.1 eV lower (3% of a mean formation energy) in 6 of them, by at most 0.8 eV. The larger ones among them had had about 50 to 65 starts on PET-MAD, where later ones have 112."], "first_starts_that_became_something_else_on_PET-MAD": {"CCHCHCCHC* + H*": 3, "cyclo[CCH(CHC)CHCH]*": 2, "cyclo[CCCHCHCHCH]*": 2, "CHCCHCHCHC*": 2, "others": 4}, "formation_energy_eV": {"reaction": "6 CH4(g) → CCHCHCHCHC* + 10 H2(g)", "rev-vdW-DF2": 4.26, "r²SCAN+rVV10": 4.88, "optB88-vdW": 4.47, "RPBE": 6.57, "range": "2.31 eV, 46% of their mean size (0.62 eV without RPBE)", "signs": "agree"}, "in_rev-vdW-DF2": {"bonded": "C to 3 Ru (×2); C to 1 Ru (×4)", "bonds_to_the_slab_Å": {"C1–Ru(s)": [2.04, 2.04, 2.04], "C2–Ru(s)": [2.35], "C4–Ru(s)": [2.26], "C6–Ru(s)": [2.26], "C8–Ru(s)": [2.35], "C10–Ru(s)": [2.04, 2.04, 2.04]}, "own_bonds_Å": {"C1–C2": 1.44, "C2–C4": 1.45, "C4–C6": 1.44, "C6–C8": 1.45, "C8–C10": 1.44}, "bader_charge_e": -1.18, "bader_charges_e": {"C1": -0.47, "C2": -0.1, "C4": -0.12, "C6": -0.12, "C8": -0.1, "C10": -0.47}, "work_function_eV": {"clean": 4.87, "with_it": 4.47}, "d_band_centre_of_the_bonded_atoms_when_clean_eV": -1.45, "largest_move_of_a_slab_atom_Å": 0.18, "wavenumbers_cm-1": "101 238 259 294 334 351 411 420 458 474 485 614 719 722 789 794 824 914 998 1123 1146 1205 1323 1327 1383 1386 2963 2966 3024 3041", "poses_and_their_eV_above_it_on_the_structures_mesh": [["C to 3 Ru (×2); C to 1 Ru (×4)", 0.0], ["C to 4 Ru (×2); C to 1 Ru (×4)", 0.29]], "structure_Å": "C1 0.00 0.00 0.00; C2 0.86 -0.18 1.15; H3 0.70 -1.08 1.76; C4 1.61 0.89 1.78; H5 2.28 0.55 2.57; C6 1.46 2.33 1.78; H7 2.04 2.81 2.57; C8 0.49 3.21 1.15; H9 0.15 4.06 1.76; C10 -0.31 2.86 0.00; Ru(s) 0.47 -1.27 -1.52; Ru(s) 0.19 1.47 -1.40; Ru(s) -1.93 -0.16 -0.62; Ru(s) 2.69 -0.96 -0.10; Ru(s) 2.59 1.73 -0.08; Ru(s) 2.11 4.38 -0.10; Ru(s) -0.13 4.21 -1.52; Ru(s) -2.23 2.60 -0.62"}, "run_times": ["a search for a fragment's poses with the learned potential PET-MAD (90 atoms): 759 s on 16 vCPUs (AMD EPYC).", "relaxations with a learned potential, and not DFT (90 atoms): 30 s on one shared H100.", "rev-vdW-DF2 relaxation of a slab, 3 runs (80 to 90 atoms): 45 to 85 s each on 16 vCPUs (AMD EPYC).", "rev-vdW-DF2 single point on a slab, with a search for lower electronic states, 3 runs (80 to 90 atoms): 29 to 407 s each on 16 vCPUs (AMD EPYC).", "r²SCAN+rVV10 single point on a slab, with a search for lower electronic states, 2 runs (80 to 90 atoms): 156 to 492 s each on 16 vCPUs (AMD EPYC, Intel Xeon).", "optB88-vdW single point on a slab, with a search for lower electronic states, 2 runs (80 to 90 atoms): 54 to 60 s each on 16 vCPUs (AMD EPYC).", "RPBE single point on a slab, with a search for lower electronic states, 2 runs (80 to 90 atoms): 37 to 119 s each on 16 vCPUs (AMD EPYC, Intel Xeon).", "rev-vdW-DF2 force constants of an adsorbate by finite differences in the DFT code, 2 runs (90 atoms): 646 to 957 s each on 16 vCPUs (AMD EPYC)."]}